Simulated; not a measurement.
{"formula": "Tl2BeSnSe4", "space_group": "I-4", "property": "Mössbauer parameters", "of": {"nucleus": "119Sn"}, "method": {"name": "r²SCAN+rVV10", "program": "dft", "known_error": "In our tests its isomer shifts missed 27 measured ones by 0.12 mm/s on average, and its splittings were typically a quarter off, and too large for tin(II)."}, "notes": ["The parameters are for atoms at rest. Velocities are for the γ ray of 23.87 keV. The splitting has the sign of eQVzz, for the excited level's tabulated quadrupole moment Q of −132 mb (Stone, IAEA, INDC(NDS)-0833, 2021).", "The isomer shift is against CaSnO₃ or SnO₂, from the density at the nucleus by a straight line that is fitted to the measured shifts of 27 sites. How well it ranks similar crystals hasn't been tested.", "Spin–orbit coupling is left out, which can move the gradients at and beside Tl and Sn. In our tests it moved some heavy elements' by next to nothing, and Bi's in Bi₂Se₃ by over half.", "The remaining notes are on the crystal's structure and ground state.", "The gap in r²SCAN+rVV10 is typically 20 to 30% too narrow, by our tests.", "With spin–orbit coupling a gap in r²SCAN+rVV10 is usually too narrow, so it needn't be nearer the real one than the gap without."], "structure": {"cell": {"a": 7.267, "c": 8.278}, "sites": [["Tl", "2a", 0, 0, 0], ["Tl", "2c", 0, 0.5, 0.25], ["Be", "2b", 0, 0, 0.5], ["Sn", "2d", 0, 0.5, 0.75], ["Se", "8g", 0.1601, 0.2334, 0.6069]], "relaxed_in": "r²SCAN+rVV10", "starting_structure": "a calculated one from the Alexandria database"}, "values": {"sites": {"Sn": {"isomer_shift_mm_per_s": 1.68, "quadrupole_splitting_mm_per_s": -0.54, "Vzz_1e21_V_per_m2": 6.5, "asymmetry": 0, "Vzz_axis": "along c"}}}, "ground_state": {"method": "r²SCAN+rVV10", "program": "dft", "energy_above_hull_meV_per_atom": 59, "magnetic_order": "none"}, "notes_on_the_results": {"notes": ["By Löwdin's projections, Sn's valence shell holds 1.28 s and 2.07 p electrons, of which the p orbital along the axis of Vzz holds 0.68 electrons, and the two across it 0.70 each on average. These counts move charge from anions to cations, so they compare only between sites with like neighbours, and to about 0.03 electron. In our tests an imbalance of under 0.2 electron followed the gradient poorly. In a few test crystals an s electron was worth about +3.6 mm/s of shift, and a p electron −0.4."]}, "run_times": {"this_property": ["r²SCAN+rVV10 single point with electric field gradients (8 atoms, 192 k-points): 21 s on 4 vCPUs (Intel Xeon).", "r²SCAN+rVV10 single point (8 atoms, 192 k-points): 31 s on 4 vCPUs (Intel Xeon).", "Together these used 3.5 vCPU-minutes."]}}